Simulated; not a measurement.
{"formula": "Rb4InI5", "space_group": "I4", "property": "electric field gradients and quadrupole couplings", "method": {"name": "r²SCAN+rVV10", "program": "dft", "known_error": "In our tests on 74 crystals, 83 quadrupole couplings of various elements lay typically 10% from the measured ones, and within 25% four times in five, though small ones can be far off."}, "notes": ["The gradients are for atoms at rest. Vzz is the tensor's principal value of largest size. A coupling is the size of eQVzz/h, for the isotope's tabulated quadrupole moment Q (Stone, IAEA, INDC(NDS)-0833, 2021). A site's number counts its element's sites in the structure's order.", "Spin–orbit coupling is left out, which can move the gradients at and beside In and I. In our tests it moved some heavy elements' by next to nothing, and Bi's in Bi₂Se₃ by over half.", "The remaining notes are on the crystal's structure and ground state.", "The gap of a halide in r²SCAN+rVV10 is typically 25 to 35% too narrow, by our tests."], "structure": {"cell": {"a": 11.413, "c": 7.242}, "sites": [["Rb", "8c", 0.0978, 0.2989, 0], ["In", "2a", 0, 0, 0.5091], ["I", "2a", 0, 0, 0.0536], ["I", "8c", 0.0972, 0.293, 0.4999]], "relaxed_in": "r²SCAN+rVV10", "starting_structure": "a calculated one from the Alexandria database"}, "values": {"sites": {"Rb": {"Vzz_1e21_V_per_m2": -0.62, "asymmetry": 0.55, "isotope": "87Rb", "quadrupole_coupling_size_MHz": 2.01, "highest_NQR_line_MHz": 1.06}, "In": {"Vzz_1e21_V_per_m2": -1.77, "asymmetry": 0.0, "isotope": "115In", "quadrupole_coupling_size_MHz": 33.0, "highest_NQR_line_MHz": 5.5}, "I1": {"Vzz_1e21_V_per_m2": 12.7, "asymmetry": 0.0, "Vzz_axis": "along c (towards a neighbouring In)", "isotope": "127I", "quadrupole_coupling_size_MHz": 212, "highest_NQR_line_MHz": 63.5}, "I2": {"Vzz_1e21_V_per_m2": 5.59, "asymmetry": 0.06, "Vzz_axis": "at right angles to c (along its bonds to In and Rb)", "isotope": "127I", "quadrupole_coupling_size_MHz": 93.0, "highest_NQR_line_MHz": 27.9}}}, "ground_state": {"method": "r²SCAN+rVV10", "program": "dft", "energy_above_hull_meV_per_atom": 18, "magnetic_order": "none"}, "notes_on_the_results": {"notes": ["By Löwdin's projections, I1's p orbital along the axis of Vzz holds 1.75 electrons, and the two across it 1.91 each on average; I2's p orbital along the axis of Vzz holds 1.84 electrons, and the two across it 1.91 each on average. These counts move charge from anions to cations, so they compare only between sites with like neighbours, and to about 0.03 electron. In our tests an imbalance of under 0.2 electron followed the gradient poorly."]}, "run_times": {"this_property": ["r²SCAN+rVV10 single point with electric field gradients (10 atoms, 96 k-points): 77 s on 4 vCPUs (Intel Xeon).", "r²SCAN+rVV10 single point (10 atoms, 96 k-points): 83 s on 4 vCPUs (Intel Xeon).", "Together these used 11 vCPU-minutes."]}}